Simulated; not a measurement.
{"property": "capture of carriers at a defect's level", "host": "4H-SiC", "formula": "SiC", "space_group": "P6_3mc", "defect": "Tc on a site of Si", "symbol": "Tc_Si", "level": "(+1/0)", "lies_on": "the quasi-cubic site of Si", "series": ["Capture at the levels of Tc_Si in 4H-SiC", "Capture at the (+1/0) level of Tc_Si in 4H-SiC, alone and with a neighbouring defect", "Capture at the (+1/0) level of defects on a site of Si in 4H-SiC", "Capture at the (+1/0) level of Tc on a group-IV site, in several hosts"], "method": "Every value is calculated by DFT, and not measured, in our plane-wave PAW DFT code. Each is under its method's name: the screened hybrid HSE06; DD-r²SCAN, which is r²SCAN with a share of 1/ε∞ = 0.151 of unscreened exact exchange; the middle-range hybrid HISS; or plain r²SCAN, whose gap is too narrow. The cell has 160 sites, on r²SCAN's lattice, with a shifted 2×2×2 k-mesh and smooth cutoffs centred on 390 eV (HSE06 and HISS) and 480 eV (DD-r²SCAN and r²SCAN). Each charge's start came from a search of many sites, shapes and spins in r²SCAN and HSE06. HSE06 relaxed those starts. To find two states that a downhill path joins, one charge's structure is then given the other charge and relaxed. Each method relaxed both states at those spins, and followed each along the line through the minima, with closed shells kept unpolarised. Lower electronic states were searched for at both minima's structures, and not at the other points. The points take a looser SCF tolerance than the default, which moved a test's energy by under 0.2 meV. Where the carrier leaves its orbital on the defect, the difference of the two curves is extended as a straight line. Levels have Kumagai and Oba's correction (Phys. Rev. B 89, 195205), and count from that method's own band edges. The ions beyond the cell are added, as a second vibration that a point charge displaces, to the relaxation energies, Huang–Rhys factors, light, barriers and cross-sections. Cross-sections follow Alkauskas, Yan and Van de Walle (Phys. Rev. B 90, 075202), on each method's anharmonic curves. All take HSE06's electron–phonon coupling with the bands within 26 meV of the edge, uncorrected for the cell's charge, and a point charge's Sommerfeld factor at HSE06's harmonic mean mass. That analysis is by our own code. There is no spin–orbit coupling, dispersion term, vibrational entropy or narrowing of the gap by vibrations.", "lab_check": {"result": "This kind missed most of the marks that were set before it was compared with measurements. Only its levels passed. The figures are HSE06's, mostly for Si, Ge and GaN, and no gate oxide or silicon nitride was checked.", "levels": "Passed in HSE06 and DD-r²SCAN, and missed in the other two. 55 of 57 were found, and missed by 0.13 eV on average (10% of the gap), and by up to 0.67. DD-r²SCAN's missed by 0.13, HISS's by 0.18 and r²SCAN's by 0.28. Differences within a host missed by 0.14 eV, which is 90% of their mean size, though those over 0.2 eV had the right sign in 93% of pairs. The only three in oxides (Ga₂O₃ and ZnO) were all about 0.4 eV too shallow (34 to 71% of their depth). HSE06's gaps of GaN and AlN are 8% too narrow, and the other hybrids' 5 to 16% too wide. Oxides' gaps may be further off.", "relaxation_energies": "Missed. 20 were too large by 0.17 eV on average (53% of the measured mean), as an offset and not a factor, and the other hybrids' were larger still. In GaN about 0.07 eV of that comes from how the measured ones are defined. Changes within a host were good to 28%, and those over 0.1 eV had the right sign in 96% of pairs. Ten phonon energies were 37% too low, largely as they leave out the ions beyond the cell.", "light": "Missed. All 16 energies were too low, by 0.45 eV on average (17%; DD-r²SCAN's missed by 12% and HISS's by 11%) and by up to 1.3 in ZnO, though changes over 0.2 eV within a host all had the right sign. Ten widths in GaN were within 11% on average, but their order was unreliable.", "cross_sections": "Missed badly. 30 of 44 got a value. The 16 that release under three times their relaxation energy were off by a median factor of 10, and by up to 10⁵. The other 14 were off by a median factor of about 6,000, and by up to 10¹⁰ or more, nearly all too low, as were all 7 at attractive centres.", "barriers": "Missed. The cross-sections' own had a value for only 11, which missed by 0.02 eV on average, or as much as their size. Of the 16 classical barriers on the curves, 8 were under 0.1 eV, and the rest were 0.12 to 2.3 eV. So a high barrier or a small cross-section here doesn't show that the real capture is slow."}, "known_error": "A random sample, of 69 levels of 25 defects, was repeated in HSE06 in a cell about twice as large, at one k-point. In gaps over 2 eV the levels moved by 0.3% of the gap on average, the relaxation energies by 1.5% of their mean and the barriers by 5% of theirs. In narrower gaps those were 1.3%, 7% and 27%, the last mostly in a few cases. Cross-sections typically moved under twofold, but at worst by over 10⁵ (in Ge). By the later, fuller set of those repeats, about one in nine distances between the minima, and one in seven Huang–Rhys factors, moved by 10% or more. Searching 26 crossings in all coordinates changed their barriers by about 20% of their mean, and lowered 5 by over 0.1 eV. In a small cell, VASP's HSE06 repeated 172 sums of the two relaxation energies to 0.3% of their mean in the wider gaps, and to 0.5% in the narrower. In one more it ended in another electronic state, and was 55% higher. A barrier that rests on an extended curve is rough. Searching 47 defects again, with three times the random moves, found a state that was over 0.1 eV lower at 5 of their 154 stable charges (3%), all in oxides.", "definitions": "Q is the mass-weighted distance along the straight line from the higher charge's minimum (x = 0) to the lower's (x = 1). A charge's relaxation energy is its energy at the other's structure above its own minimum. Its phonon energy is from the cell's curvature along Q about that minimum, and its Huang–Rhys factor counts the phonons in its relaxation. A barrier on the curves is the least classical energy at which the two states meet, with the carrier at its band's edge. Tunnelling or a crossing off the line can make a real activation energy far lower, and a repulsive centre's field adds to it. Marcus's is (released − λ)²/4λ, for the mean relaxation energy λ, where the two are within twofold. A capture is inverted if it releases more than the final charge's relaxation energy. Light's energies are vertical ones, between the level and that band's edge. They're given where they lie in the gap and both charges keep the carrier on the defect, and don't show that it glows. A width is at half height, for a Gaussian. It takes one vibration along the line for all those in the cell, and so is narrower than they would give wherever soft and stiff ones both take part. A cross-section is for direct capture by many phonons alone, into one final structure, and is the coefficient over √(3kT/m), with the density-of-states mass. It leaves out capture through excited or hydrogen-like states, other vibrations, Auger capture and light, so a real one can be far larger. The carrier is taken to be in its band, though many oxides trap holes by themselves. A host's atom between the sites, with an empty site beside it, has sometimes just swung aside by about 1 Å, with its bonds whole. A small v is a vacancy.", "band_gap_eV": {"HSE06": 3.14, "DD-r²SCAN": 3.5, "HISS": 3.68, "r²SCAN": 2.61}, "level_above_valence_band_eV": {"HSE06": 1.62, "DD-r²SCAN": 1.85, "HISS": 1.83, "r²SCAN": 1.39}, "distance_between_the_minima_u½Å": {"HSE06": 0.74, "DD-r²SCAN": 0.76, "HISS": 0.69, "r²SCAN": 0.81}, "longest_move_of_an_atom_Å": {"HSE06": 0.05, "DD-r²SCAN": 0.05, "HISS": 0.05, "r²SCAN": 0.06}, "part_of_each_relaxation_energy_from_ions_beyond_the_cell_eV": 0.09, "states": [{"charge": 1, "net_spin_μB": 2, "structure_in_HSE06": "One Tc lies on a 4-fold site of Si, with 4 C at 1.97 to 1.99 Å.", "relaxation_energy_eV": {"HSE06": 0.26, "DD-r²SCAN": 0.26, "HISS": 0.28, "r²SCAN": 0.25}, "phonon_energy_meV": {"HSE06": 51, "DD-r²SCAN": 50, "HISS": 58, "r²SCAN": 45}, "Huang_Rhys_factor": {"HSE06": 4.1, "DD-r²SCAN": 4.2, "HISS": 4.0, "r²SCAN": 4.2}}, {"charge": 0, "net_spin_μB": 1, "structure_in_HSE06": "One Tc lies on a 4-fold site of Si, with 4 C at 1.98 to 2.04 Å.", "relaxation_energy_eV": {"HSE06": 0.25, "DD-r²SCAN": 0.25, "HISS": 0.27, "r²SCAN": 0.23}, "phonon_energy_meV": {"HSE06": 50, "DD-r²SCAN": 49, "HISS": 58, "r²SCAN": 43}, "Huang_Rhys_factor": {"HSE06": 4.0, "DD-r²SCAN": 4.0, "HISS": 4.0, "r²SCAN": 4.0}}], "electron_capture": {"reaction": "Tc_Si(+1) + e⁻ → Tc_Si(0)", "centre": "attractive", "energy_released_eV": {"HSE06": 1.52, "DD-r²SCAN": 1.65, "HISS": 1.85, "r²SCAN": 1.22}, "barrier_rests_on_an_extended_curve_in": "HSE06 and HISS", "barrier_on_the_curves_eV": {"DD-r²SCAN": "over 2.5"}, "Marcus's_barrier_eV": {"HSE06": 1.57, "DD-r²SCAN": 1.9, "HISS": 2.24, "r²SCAN": 1.0}, "emitted_light_eV": {"HSE06": 1.27, "DD-r²SCAN": 1.4, "HISS": 1.58, "r²SCAN": 0.98}, "its_width_at_0_K_eV": {"HSE06": 0.32, "DD-r²SCAN": 0.32, "HISS": 0.34, "r²SCAN": 0.3}, "absorbed_light_that_frees_the_carrier_eV": {"HSE06": 1.78, "DD-r²SCAN": 1.91, "HISS": 2.13, "r²SCAN": 1.46}, "doubts_on_the_cross_section": "In HSE06 the capture releases over three times its relaxation energy, where one vibration gives far too little, and other routes usually take over. With the coupling at Tc_Si(+1) instead, HSE06 gives 7.4e-23 cm². An attractive centre often captures much faster through its hydrogen-like states.", "direct_multiphonon_cross_section_at_300_K_cm²": {"HSE06": 2.3e-21, "DD-r²SCAN": 1.4e-22, "HISS": 1.3e-23, "r²SCAN": 3.2e-19}, "its_range_among_the_hybrids_in_decades": 2.2, "in_HSE06": {"coupling_eV_per_u½Å": 0.056, "coupling_taken_at": "Tc_Si(0)", "Sommerfeld_factor_at_300_K": 9.5, "coefficient_at_300_K_cm³_per_s": 4.5e-14, "cross_section_cm²": {"150 K": 2.4e-21, "450 K": 4.1e-21}, "its_activation_energy_near_300_K_eV": 0.02}}, "hole_capture": {"reaction": "Tc_Si(0) + h⁺ → Tc_Si(+1)", "centre": "neutral", "energy_released_eV": {"HSE06": 1.62, "DD-r²SCAN": 1.85, "HISS": 1.83, "r²SCAN": 1.39}, "Marcus's_barrier_eV": {"HSE06": 1.85, "DD-r²SCAN": 2.49, "HISS": 2.18, "r²SCAN": 1.39}, "emitted_light_eV": {"HSE06": 1.36, "DD-r²SCAN": 1.59, "HISS": 1.55, "r²SCAN": 1.14}, "its_width_at_0_K_eV": {"HSE06": 0.33, "DD-r²SCAN": 0.33, "HISS": 0.35, "r²SCAN": 0.32}, "absorbed_light_that_frees_the_carrier_eV": {"HSE06": 1.87, "DD-r²SCAN": 2.1, "HISS": 2.1, "r²SCAN": 1.62}, "doubts_on_the_cross_section": "In HSE06 the capture releases over three times its relaxation energy, where one vibration gives far too little, and other routes usually take over. The coupling along the line is very weak, as it is where symmetry forbids it, so other vibrations, or a band just past the edge, may carry the capture.", "direct_multiphonon_cross_section_at_300_K_cm²": {"HSE06": "under 1e-24", "DD-r²SCAN": "under 1e-24", "HISS": "under 1e-24", "r²SCAN": 2.9e-23}, "in_HSE06": {"coupling_eV_per_u½Å": 0.003, "coupling_taken_at": "Tc_Si(+1)", "Sommerfeld_factor_at_300_K": 1.0}}, "agreement_between_methods": {"the_level_lies": {"in the gap's upper half": "HSE06, DD-r²SCAN and r²SCAN", "in the gap's lower half": "HISS"}, "the_lower_barrier_on_the_curves_is": {"the hole's": "HSE06, DD-r²SCAN, HISS and r²SCAN"}, "the_electron's_capture_is": {"inverted": "HSE06, DD-r²SCAN, HISS and r²SCAN"}, "the_hole's_capture_is": {"inverted": "HSE06, DD-r²SCAN, HISS and r²SCAN"}, "range_of_λ_among_the_hybrids_as_percent_of_its_mean": 9}, "atoms_in_HSE06": {"orbital_that_takes_the_carrier": "By Löwdin's projections at x = 0.5 and one k-point, which can make like atoms differ, it has 74% on Tc1 (mostly d), and 2% on the half of the atoms that is furthest from the defect.", "bonds_and_near_distances_that_change_most_Å_from_+1_to_0": ["C4–Tc1 1.985 → 2.039", "Si2–C2 1.904 → 1.873", "Si1–C1 1.904 → 1.873", "C2–Tc1 1.968 → 1.998", "C1–Tc1 1.968 → 1.998", "Si3–C2 1.896 → 1.866"], "columns": "atom | place at x = 0, in Å from the defect's middle | move to x = 1, in Å | moments at x = 0 and 1, in μB | Bader charges likewise", "nearest_atoms": ["Tc1 | 0.00 0.00 0.00 | 0.02 0.01 -0.05 | 1.49 0.79 | 1.30 1.13", "C1 | 0.00 -1.87 -0.61 | -0.01 -0.03 -0.01 | 0.04 0.01 | -2.32 -2.42", "C2 | -1.62 0.94 -0.61 | -0.03 0.00 -0.01 | 0.04 0.01 | -2.32 -2.42", "C4 | 0.00 0.00 1.99 | 0.01 0.01 0.01 | 0.04 0.01 | -2.33 -2.45", "Si1 | 0.00 -1.80 -2.51 | 0.00 -0.01 0.02 | 0.02 0.01 | 2.85 2.85", "Si2 | -1.56 0.90 -2.51 | -0.01 0.00 0.02 | 0.02 0.01 | 2.85 2.85", "Si3 | -3.12 -0.01 0.06 | 0.01 0.01 0.00 | 0.02 0.01 | 2.86 2.86"]}, "curves_in_HSE06": {"columns": "x | Q in u½Å | the cell's energy in eV above its own minimum, of Tc_Si(+1) | of Tc_Si(0). Brackets mark a point that the curve leaves out, as one charge's electrons are changing their state there or before it, and a dash one that wasn't obtained.", "points": ["-3.89 | -2.89 | 2.602 | –", "-2.86 | -2.12 | 1.401 | –", "-0.91 | -0.67 | 0.140 | 0.576", "0.00 | 0.00 | 0.000 | 0.160", "0.25 | 0.19 | 0.011 | 0.090", "0.50 | 0.37 | 0.042 | 0.040", "0.75 | 0.56 | 0.095 | 0.010", "1.00 | 0.74 | 0.170 | 0.000", "1.93 | 1.43 | 0.632 | 0.143", "2.90 | 2.15 | 1.429 | 0.605", "3.89 | 2.88 | 2.554 | 1.404", "4.91 | 3.64 | 4.067 | 2.604"]}, "host_crystal": {"primitive_cell_Å": ["3.0779 0.0000 0.0000", "-1.5390 2.6655 0.0000", "0.0000 0.0000 10.0772"], "supercell_matrix": [[0, 4, 0], [2, -1, -1], [-5, -2, 0]], "nearest_image_Å": 12.3, "means_over_directions_in_r²SCAN": {"optical_permittivity": 6.64, "static_permittivity": 10.0, "mean_longitudinal_optical_phonon_meV": 121}, "masses_of_one_band_and_valley_in_HSE06": {"electron": {"density_of_states": 0.35, "harmonic_mean": 0.34}, "hole": {"density_of_states": 1.6, "harmonic_mean": 0.68}}}, "run_times": ["HSE06 relaxation and search for lower electronic states in our DFT code, 2 runs (160 atoms): 31 to 35 s each on one H200.", "HSE06 relaxation and search for lower electronic states in our DFT code (160 atoms): 54 s on one H100.", "HSE06 in our DFT code: both charges' relaxations, the points of both curves, and the searches for lower electronic states (160 atoms): 288 s on one H200.", "HSE06 relaxation of the perfect supercell, and band edges in the primitive cell, in our DFT code (160 atoms): 12 s on one H200.", "HSE06 electron–phonon couplings with the band edges in our DFT code (160 atoms): 151 s on one H200.", "DD-r²SCAN in our DFT code: both charges' relaxations, the points of both curves, and the searches for lower electronic states (160 atoms): 407 s on one H200.", "DD-r²SCAN relaxation of the perfect supercell, and band edges in the primitive cell, in our DFT code (160 atoms): 13 s on one H200.", "HISS in our DFT code: both charges' relaxations, the points of both curves, and the searches for lower electronic states (160 atoms): 345 s on one H200.", "HISS relaxation of the perfect supercell, and band edges in the primitive cell, in our DFT code (160 atoms): 33 s on one H200.", "r²SCAN in our DFT code: both charges' relaxations, the points of both curves, and the searches for lower electronic states (160 atoms): 1,262 s on 32 vCPUs (AMD EPYC).", "r²SCAN relaxation of the perfect supercell, and band edges in the primitive cell, in our DFT code (160 atoms): 26 s on 32 vCPUs (AMD EPYC)."]}